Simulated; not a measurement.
{"film": "amorphous Si₂N₂O", "guest": "Co", "charge": "0", "method": "Plane-wave PAW DFT in our DFT code, at Γ, in fixed periodic cells with one added atom of the guest. Many starts were proposed by a learned potential, and r²SCAN found every structure here, with a cutoff of 330 eV, coarse grids and a held total spin. Energies are single points at those structures, with a free spin and the program's search for lower electronic states, in r²SCAN, r²SCAN+rVV10 and PBEsol at 570 eV, and in HSE06 and DD-PBE0 at 510 eV. (The cutoffs are smooth, and the program's warnings quote their upper ends, 10% higher.) Another method may prefer another site, spin or path than r²SCAN's. DD-PBE0 is PBE0 with 1/ε∞ of exact exchange, here 0.3. A full shell with a wide gap was tested for a magnetic state only in r²SCAN. There is no spin–orbit coupling, and no thermal or zero-point term. A cell's highest filled and lowest empty Kohn–Sham levels are given where they lie at the guest, shifted for its images, which can put them outside the gap.", "cells": "The film is modelled by 6 periodic cells, with no surface, which were chosen from 32 for a low energy, a wide gap and few dangling bonds. First the learned potential PET-MAD-S 1.6 quenched 1 from the melt at a median rate of about 60 K/ps, with springs to keep hot anions from pairing; learned NEP potentials quenched 5 from the melt at a median rate of about 4 K/ps and a chosen density, with springs against gas molecules, and the learned PET-MAD-S 1.6 annealed those. r²SCAN, in an earlier build of our DFT code, then aged each by keeping whichever of over 100 local disturbances lowered it, and r²SCAN+rVV10 relaxed it to zero stress. This record uses 3 of them.", "check_against_measurements": "This film and charge haven't been checked. In the method's main check, which it missed, singly charged ions' barriers in SiO₂ and As₂Se₃ were about a quarter too low. Six looser comparisons were from 56% too low to 31% too high, and four disputed or doubtful measurements were missed by factors of 2 to 9.", "known_errors": "Cells' barriers scatter by a median 21% of their mean. A missed chain leaves a barrier too high, and a missed site too low. Searched twice as hard from another seed, 11 barriers under 2.8 eV moved by a mean of 7% (37% at worst). Higher ones are usually too high: 11 moved by a mean of 12% (39% at worst), mostly downwards. The RPA, at r²SCAN's structures, differed from 113 full shells' barriers by a mean of 4%, and VASP's r²SCAN from 14 barriers by 1%. In cells four times as large, 9 barriers at charge +1 moved by a mean of 1.4%, and 3 other saddles weren't found again. Real films have rarer and deeper traps, and other defects, than a few small cells do.", "film_alone": {"atoms_in_a_cell": {"N": 44, "O": 22, "Si": 44}, "density_g_per_cm3": 2.84, "r²SCAN_permittivity_at_Γ_as_a_median_of_three_cells": {"static": 6.3, "optical": 3.3}, "gap_at_Γ_eV": {"r²SCAN": 3.74, "r²SCAN+rVV10": 3.68, "PBEsol": 3.19, "HSE06": 4.68, "DD-PBE0": 5.89}, "flaws_summed_over_these_cells": {"O with 3 bonds": 1, "Si with 5 bonds": 1, "N with 4 bonds": 1, "N with 2 bonds": 1}}, "definitions": "A cell's barrier is the highest top on the lowest chain of hops found that takes the guest from its lowest site to a site at least 10 Å away, and counts from the lowest site. The search, in r²SCAN, pulled the guest from the low sites in many directions, ran elastic bands between some of them, converged the saddles that mattered, and relaxed to both sides of each. The other methods were run only at the first site and r²SCAN's one or two highest tops, so they can miss their own highest. It's that atom's own barrier, with no field and no other defect. The charge is the whole cell's, and the barrier has no correction for its images. The film's strain energy is that of its atoms as they stand, with the guest taken away, over the untouched film. Its lasting change compares the last site with the first, each emptied and relaxed. Two of the film's atoms count as bonded up to 0.33 Å over their covalent radii's sum, unless both are Si, Ge, B or P and they share two or more N, O or C neighbours. A bond is listed as broken or made only if their distance also changes by over 0.5 Å, and a metal's contacts with metals, Si or Ge aren't listed.", "this_charge's_mean_energy_over_the_stablest_at_mid-gap_eV": {"r²SCAN": 0.0, "HSE06": 0.0}, "methods_spread_percent_of_r²SCAN's": 11, "methods_agree_on_the_cells'_order": false, "by_cell": {"cell 1": {"search": "3 paths that a learned potential proposed, 311 pulls and 20 bands met 121 sites and 34 converged saddles, in 12,007 force calls, of which the last 4,048 gained little or nothing.", "r²SCAN": {"lowest_site": {"film's_bonds_changed": "none", "neighbours_Å": "N 2.04, N 2.08, Si 2.17, Si 2.37, N 2.48", "guest's_Bader_charge_e": 0.18, "cell's_moment_μB": 1.0, "guest's_Hirshfeld_moment_μB": 1.18, "highest_filled_level": {"over_the_film's_valence_edge_eV": 1.5, "share_on_the_guest": 0.84}, "lowest_empty_level": {"over_the_film's_valence_edge_eV": 3.31, "share_on_the_guest": 0.8}, "film's_strain_energy_eV": 1.09, "atoms_within_3.6_Å_of_the_guest_xyz": "N -1.32 -1.27 -0.89; N 1.71 1.16 -0.17; Si 0.86 0.63 -1.90; Si -2.31 0.21 -0.49; N -1.86 1.42 0.82; O -0.25 -0.12 2.57; N 2.27 -0.51 1.83; Si -0.50 -1.67 -2.47; Si 1.24 0.48 2.77; N -0.19 -0.14 -3.11; Si 1.24 2.81 -0.57; N 0.51 2.32 -2.05; Si 3.08 0.42 0.60; Si -1.71 -2.84 -0.20; O 2.30 -0.02 -2.51; N 0.98 -2.46 -2.14; O -0.42 -3.33 0.67; Si -1.41 3.12 0.83; N -3.42 -0.53 0.66; N 0.28 3.49 0.79"}, "highest_top": {"distance_from_the_lowest_site_Å": 6.6, "film's_bonds_changed_since_then": "none", "neighbours_Å": "O 2.01, O 2.05", "guest's_Bader_charge_e": 0.79, "cell's_moment_μB": 1.0, "guest's_Hirshfeld_moment_μB": 1.92, "film's_strain_energy_eV": 1.6, "atoms_within_3.6_Å_of_the_guest_xyz": "O -1.19 -0.98 1.28; O 0.30 -0.63 -1.93; N 1.55 -2.34 -0.28; N -2.46 -1.10 -1.15; Si 1.64 -1.64 -1.80; Si -1.17 -1.28 -2.44; N 1.22 -1.27 2.47; Si -2.45 -1.77 0.52; O -1.47 2.66 0.46; Si -0.44 -1.59 2.67; Si 2.24 -1.89 1.24; N 3.35 -0.65 0.76; N -3.43 1.02 0.32"}, "hops": [{"top_eV": 2.0, "neighbours_at_the_top_Å": "O 2.00, O 2.12, Si 2.28", "next_site_eV": 1.95, "neighbours_there_Å": "O 2.04, O 2.26, Si 2.40", "guest_moves_Å": 5.0, "film's_largest_move_Å": 0.3, "lesser_sites_passed": 1}, {"top_eV": 2.19, "neighbours_at_the_top_Å": "N 2.06, O 2.10, O 2.19", "next_site_eV": 0.78, "neighbours_there_Å": "N 1.93, N 2.02, Si 2.10, O 2.22", "guest_moves_Å": 1.9, "film's_largest_move_Å": 0.4}, {"top_eV": 2.37, "neighbours_at_the_top_Å": "O 2.01, O 2.05", "next_site_eV": 1.67, "neighbours_there_Å": "O 1.92, O 1.95, N 2.15", "guest_moves_Å": 3.4, "film's_largest_move_Å": 0.3, "lesser_sites_passed": 2}, {"top_eV": 2.35, "neighbours_at_the_top_Å": "O 2.08, O 2.21, N 2.26", "next_site_eV": 0.1, "neighbours_there_Å": "N 1.92, N 1.97, Si 2.13, O 2.45", "guest_moves_Å": 5.6, "film's_largest_move_Å": 0.4, "lesser_sites_passed": 2}, {"top_eV": 1.61, "top_is": "the highest point of a pull or a band, as no saddle converged", "neighbours_at_the_top_Å": "N 1.79, Si 2.19", "next_site_eV": 1.37, "neighbours_there_Å": "N 1.81, O 1.98, Si 2.07", "guest_moves_Å": 1.8, "film's_largest_move_Å": 0.4}], "film's_bonds_changed_at_the_end": {"broken": {"Si–N": 1}}, "lasting_change_in_the_film_eV": 0.0}}, "cell 2": {"search": "12 paths that a learned potential proposed, 468 pulls (96 of them drawing together atoms of the film that had lost a bond) and 15 bands met 158 sites and 54 converged saddles, in 18,333 force calls, of which the last 7,465 gained little or nothing.", "r²SCAN": {"lowest_site": {"film's_bonds_changed": {"broken": {"Si–N": 1, "Si–O": 3}, "made": {"Si–N": 1, "Si–Si": 1}}, "neighbours_Å": "O 1.84, O 1.90, N 1.99", "cell's_moment_μB": 3.0, "guest's_Hirshfeld_moment_μB": 2.61, "highest_filled_level": {"over_the_film's_valence_edge_eV": 0.68, "share_on_the_guest": 0.77}, "lowest_empty_level": {"over_the_film's_valence_edge_eV": 2.72, "share_on_the_guest": 0.82}, "film's_strain_energy_eV": 5.77, "atoms_within_3.6_Å_of_the_guest_xyz": "O -0.20 -0.60 1.73; O -0.16 0.50 -1.82; N 1.91 -0.49 -0.21; Si 0.46 -0.47 -2.91; Si 2.67 0.39 -1.37; N -2.83 0.92 -0.79; O 0.78 -1.94 -2.31; Si -0.47 -1.99 2.48; Si 3.01 -0.91 1.01; N 2.32 2.10 -1.43; O 2.67 -0.01 2.32; N -1.23 3.34 0.01; Si -3.54 0.00 0.53; N 0.73 -3.50 0.06; N -2.90 -0.55 2.03"}, "highest_top": {"distance_from_the_lowest_site_Å": 4.0, "film's_bonds_changed_since_then": {"broken": {"Si–N": 1, "Si–Si": 1}, "made": {"Si–N": 1, "Si–O": 2}}, "neighbours_Å": "N 2.03, O 2.05, N 2.19, Si 2.36, Si 2.50, N 2.52, Si 2.77", "guest's_Bader_charge_e": 0.68, "cell's_moment_μB": 1.0, "guest's_Hirshfeld_moment_μB": 1.82, "highest_filled_level": {"over_the_film's_valence_edge_eV": 0.89, "share_on_the_guest": 0.62}, "film's_strain_energy_eV": 2.4, "atoms_within_3.6_Å_of_the_guest_xyz": "N 0.64 1.79 -0.71; O -0.57 -0.89 1.76; N 1.05 -1.89 0.37; Si -0.65 -2.15 0.72; Si 1.87 1.55 0.55; Si 1.34 -0.92 1.91; N 1.29 0.88 1.98; Si -1.02 2.39 -0.60; N -1.68 -1.97 -0.70; N -1.91 1.25 -1.53; Si -2.48 -0.41 -1.15; O 2.78 0.49 -0.28; O 1.53 0.00 -2.57; O -1.52 2.47 0.97; Si 1.72 1.54 -2.15; Si 2.10 -2.65 -0.75; O -3.51 -0.39 0.08"}, "hops": [{"top_eV": 2.81, "neighbours_at_the_top_Å": "O 2.15, N 2.19, N 2.52", "next_site_eV": 1.15, "neighbours_there_Å": "O 2.06, N 2.20, Si 2.37", "guest_moves_Å": 1.9, "film's_largest_move_Å": 1.9, "lesser_sites_passed": 5}, {"top_eV": 2.5, "neighbours_at_the_top_Å": "N 2.34", "next_site_eV": 1.68, "neighbours_there_Å": "N 1.99, O 2.33, Si 2.35", "guest_moves_Å": 3.8, "film's_largest_move_Å": 0.5}, {"top_eV": 2.68, "neighbours_at_the_top_Å": "N 1.96, O 2.32, Si 2.35", "next_site_eV": 1.78, "neighbours_there_Å": "N 2.00, O 2.29, Si 2.35", "guest_moves_Å": 0.1, "film's_largest_move_Å": 1.4}, {"top_eV": 2.4, "neighbours_at_the_top_Å": "N 2.04, O 2.27, O 2.28, Si 2.47", "next_site_eV": 1.01, "neighbours_there_Å": "O 1.85, N 2.11, N 2.14, O 2.25, O 2.42", "guest_moves_Å": 3.5, "film's_largest_move_Å": 1.0, "lesser_sites_passed": 2}, {"top_eV": 2.03, "top_is": "the highest point of a pull or a band, as no saddle converged", "neighbours_at_the_top_Å": "O 1.91, N 2.06, N 2.13, O 2.29, O 2.35", "next_site_eV": 1.15, "neighbours_there_Å": "O 2.00, N 2.05, N 2.18, O 2.30", "guest_moves_Å": 0.1, "film's_largest_move_Å": 0.5}, {"neighbours_at_the_top_Å": "N 2.03, O 2.05, N 2.19, Si 2.36, Si 2.50, N 2.52, Si 2.77", "next_site_eV": 1.18, "neighbours_there_Å": "O 1.91, N 1.98, N 2.46", "guest_moves_Å": 10.5, "film's_largest_move_Å": 0.1, "lesser_sites_passed": 5}], "film's_bonds_changed_at_the_end": {"broken": {"Si–N": 1, "Si–Si": 1}, "made": {"Si–N": 1, "Si–O": 2}}, "lasting_change_in_the_film_eV": 0.26}}, "cell 3": {"search": "5 paths that a learned potential proposed, 222 pulls (19 of them drawing together atoms of the film that had lost a bond) and 10 bands met 102 sites and 20 converged saddles, in 7,500 force calls, of which the last 3,835 gained little or nothing.", "r²SCAN": {"lowest_site": {"film's_bonds_changed": {"broken": {"Si–N": 1}}, "neighbours_Å": "N 1.92, O 1.92, Si 2.11, O 2.15", "guest's_Bader_charge_e": 0.16, "cell's_moment_μB": 1.0, "guest's_Hirshfeld_moment_μB": 1.06, "highest_filled_level": {"over_the_film's_valence_edge_eV": 0.72, "share_on_the_guest": 0.82}, "lowest_empty_level": {"over_the_film's_valence_edge_eV": 2.94, "share_on_the_guest": 0.74}, "film's_strain_energy_eV": 1.52, "atoms_within_3.6_Å_of_the_guest_xyz": "N -1.75 -0.72 -0.28; O 1.74 0.78 -0.25; Si -0.83 1.34 -1.41; O 0.45 0.28 2.09; O 0.12 -2.65 -0.03; Si 2.63 -0.60 -0.11; Si -1.46 -2.30 0.13; Si -2.72 0.47 0.32; N -2.11 1.94 -0.37; O 2.13 -1.68 -1.23; Si -0.81 1.08 2.76; O -1.44 0.53 -2.68; Si 1.88 2.07 -1.42; N 2.58 -1.11 1.56; N 0.30 2.37 -2.18; N -2.41 0.34 2.26; Si 1.90 -0.10 2.77; O -0.69 2.54 2.16; Si 1.21 -3.02 -1.18; O -1.88 -2.42 1.68"}, "highest_top": {"distance_from_the_lowest_site_Å": 8.5, "film's_bonds_changed_since_then": {"broken": {"Si–N": 1}, "made": {"Si–N": 1}}, "neighbours_Å": "O 2.05, N 2.13, N 2.17, Si 2.19, Si 2.40", "guest's_Bader_charge_e": 0.44, "cell's_moment_μB": 1.0, "guest's_Hirshfeld_moment_μB": 1.41, "highest_filled_level": {"over_the_film's_valence_edge_eV": 0.8, "share_on_the_guest": 0.83}, "lowest_empty_level": {"over_the_film's_valence_edge_eV": 2.45, "share_on_the_guest": 0.26}, "film's_strain_energy_eV": 1.95, "atoms_within_3.6_Å_of_the_guest_xyz": "O -1.41 0.93 -1.16; N 0.10 -1.47 -1.54; N -1.64 0.45 1.34; Si 1.37 -0.22 -1.69; Si -1.40 -0.60 -1.85; N 2.57 -0.13 -0.48; Si -2.08 1.70 0.12; O 0.54 -2.78 0.62; Si -1.00 1.70 2.38; Si 0.15 -3.11 -0.93; N 2.13 2.36 0.79; N -1.34 2.92 1.12; Si -2.57 -0.97 2.01; O -2.84 -1.26 -1.56; N -1.99 -2.52 1.38; N 0.60 1.72 3.09; Si 3.37 1.23 0.29"}, "hops": [{"top_eV": 2.11, "neighbours_at_the_top_Å": "O 2.09, O 2.12, Si 2.23", "next_site_eV": 0.8, "neighbours_there_Å": "N 2.00, N 2.06, Si 2.21, O 2.27", "guest_moves_Å": 3.2, "film's_largest_move_Å": 1.0, "lesser_sites_passed": 1}, {"top_eV": 1.73, "neighbours_at_the_top_Å": "N 1.83, N 2.00, O 2.07, Si 2.36, Si 2.37, N 2.54", "next_site_eV": 0.93, "neighbours_there_Å": "N 1.83, N 1.96, Si 2.36", "guest_moves_Å": 4.6, "film's_largest_move_Å": 0.9, "lesser_sites_passed": 5}, {"top_eV": 1.15, "neighbours_at_the_top_Å": "N 1.92, N 2.16, Si 2.25, N 2.42", "next_site_eV": 0.28, "neighbours_there_Å": "N 1.92, N 2.19, Si 2.38, Si 2.40, N 2.41", "guest_moves_Å": 0.7, "film's_largest_move_Å": 1.0}, {"top_eV": 1.83, "neighbours_at_the_top_Å": "N 2.02, O 2.09, Si 2.20, N 2.41, Si 2.89", "next_site_eV": 1.63, "neighbours_there_Å": "N 2.07, N 2.07, Si 2.14, O 2.23, O 2.36", "guest_moves_Å": 3.4, "film's_largest_move_Å": 1.0, "lesser_sites_passed": 5}, {"top_eV": 2.15, "neighbours_at_the_top_Å": "O 2.05, N 2.13, N 2.17, Si 2.19, Si 2.40", "next_site_eV": 1.11, "neighbours_there_Å": "O 1.96, N 2.09, Si 2.28, O 2.39, N 2.50", "guest_moves_Å": 2.5, "film's_largest_move_Å": 0.9, "lesser_sites_passed": 1}, {"top_eV": 1.53, "neighbours_at_the_top_Å": "O 1.92, O 2.09, Si 2.26", "next_site_eV": 1.21, "neighbours_there_Å": "N 2.09, Si 2.15, O 2.15, O 2.42", "guest_moves_Å": 1.8, "film's_largest_move_Å": 0.1}], "film's_bonds_changed_at_the_end": {"broken": {"Si–N": 1}, "made": {"Si–N": 1}}, "lasting_change_in_the_film_eV": 0.0}}}, "doubts": ["Some of these results are doubtful; see the notes after them."], "notes_on_the_results": {"doubts": ["At the highest top in cell 1, in r²SCAN, r²SCAN+rVV10, PBEsol and HSE06, an electron lies in the film, away from the guest.", "At the highest top in cell 1, in DD-PBE0, much of the spin lies in the film, away from the guest.", "At the highest top in cell 2, the state in r²SCAN, r²SCAN+rVV10, PBEsol, HSE06 and DD-PBE0 has a moment of about 1 μB, but the structure was found with 3.", "At the lowest site in cell 2, the guest binds to or undoes a flaw of the cell's own (O with 3 bonds, Si with 5 bonds), which may hold some of the charge, and may be rarer in a real film."]}, "run_times": ["further relaxations at one charge, in r²SCAN at the searches' cutoff, in our DFT code, 3 runs (111 atoms): 1,828 to 2,489 s each on 16 vCPUs (AMD EPYC, Intel Xeon).", "a stretch of the search for hops, in r²SCAN at the searches' cutoff, in our DFT code, 8 runs (111 atoms): 12 to 9,728 s each on 16 vCPUs (AMD EPYC, AMD EPYC 9755, Intel Xeon, Intel Xeon 6975P-C).", "searches for saddles and their ends with a learned potential, and not DFT, 6 runs (111 atoms): 383 to 524 s each on one shared H100.", "saddles from proposed paths, in r²SCAN at the searches' cutoff, in our DFT code, 2 runs (111 atoms): 3,068 to 6,897 s each on 16 vCPUs (Intel Xeon).", "a stretch of the search for hops, in r²SCAN at the searches' cutoff, in our DFT code, 4 runs (111 atoms): 654 to 4,233 s each on one H100.", "bands that could complete a lower chain, in r²SCAN at the searches' cutoff, in our DFT code (111 atoms): 74 s on one H100.", "single points in r²SCAN, with the search for lower states, in our DFT code, 10 runs (110 to 111 atoms): 92 to 4,026 s each on 8 vCPUs (AMD EPYC, Intel Xeon).", "single points in r²SCAN, then r²SCAN+rVV10, then PBEsol, with the search for lower states, in our DFT code, 9 runs (111 atoms): 215 to 1,251 s each on 8 vCPUs (AMD EPYC, Intel Xeon).", "single points in HSE06, then DD-PBE0, with the search for lower states, in our DFT code, 9 runs (111 atoms): 29 to 64 s each on one H100.", "relaxations of the film with the guest taken out, in r²SCAN at the searches' cutoff, in our DFT code, 3 runs (110 atoms): 279 to 931 s each on 4 vCPUs (Intel Xeon).", "saddles from proposed paths, in r²SCAN at the searches' cutoff, in our DFT code (111 atoms): 822 s on one H100."]}